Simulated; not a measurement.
{"formula": "SrMgPd5P2", "space_group": "P4/mmm", "property": "relaxed structure and formation energy", "method": {"name": "r²SCAN", "program": "dft", "known_error": "On compounds other than oxides and halides in our tests, it missed measured formation enthalpies by 0.06 eV per atom and volumes by 1.6% on average. Its competing phases and elements may have used any of our builds. Put on one zero, their energies agreed within 0.13 meV per atom in nine of ten, but about one magnetic run in fifty ended in another state."}, "notes": ["A learned potential took the relaxation's first steps, and DFT finished it. No distortion of lower symmetry was looked for, except any that an order of spins or orbitals brings, so the crystal may be unstable against one.", "The hull is built from a list of measured and predicted phases of these elements, in the same method. Most of those were relaxed by a learned potential and then loosely by DFT, which in a few left the potential's cell as it was.", "In our tests the cohesive energies of 22 transition metals missed by 0.4 eV per atom on average, and a compound carries its elements' errors in proportion.", "The states at the Fermi level are averaged over about 0.1 eV.", "A label such as Pd1 counts that element's sites, in the structure's order.", "Our list of phases has no other structure of this formula, so none was compared."], "values": {"formation_energy_eV_per_atom": -0.813, "energy_above_hull_meV_per_atom": 0, "cohesive_energy_eV_per_atom": 4.23, "band_gap_eV": 0.0, "states_at_fermi_level_per_eV_per_atom": 0.26, "unenhanced_sommerfeld_coefficient_mJ_per_K2_per_mol_of_atoms": 0.62, "density_g_per_cm3": 7.98, "volume_Å3_per_atom": 16.32, "magnetic_order": "none", "dimensions_of_bonding": 3, "is_polar": false, "nearest_neighbours_Å": {"P–P": 2.28, "Pd–P": 2.42, "Mg–Pd": 2.79, "Pd–Pd": 2.79, "Sr–Pd": 3.16}, "neighbours": {"Sr": "8 Pd at 3.16 Å and 8 P at 3.16 Å", "Mg": "12 Pd (8 at 2.79 and 4 at 2.95 Å) [cuboctahedron]", "Pd1": "8 Pd at 2.79 Å, 4 Mg at 2.95 Å and 2 P at 3.08 Å", "Pd2": "2 P at 2.42 Å (119° apart), 2 Mg at 2.79 Å, 6 Pd (2 at 2.79 and 4 at 2.95 Å) and 2 Sr at 3.16 Å", "P": "1 P at 2.28 Å, 5 Pd (4 at 2.42 and 1 at 3.08 Å) and 4 Sr at 3.16 Å"}, "lowest_mixture_of_other_formulas": [{"formula": "Sr2Pd4P3", "space_group": "I-4m2", "share_of_atoms": 0.5, "formation_energy_eV_per_atom": -0.967, "structure_is_by_analogy": true}, {"formula": "MgPd5P", "space_group": "P4/mmm", "share_of_atoms": 0.389, "formation_energy_eV_per_atom": -0.608, "structure_is_from": "the Materials Project"}, {"formula": "MgPd", "space_group": "Pm-3m", "share_of_atoms": 0.111, "formation_energy_eV_per_atom": -0.717, "structure_is_from": "the Materials Project"}], "energy_above_that_mixture_meV_per_atom": -14}, "structure": {"cell": {"a": 4.172, "c": 8.439}, "sites": [["Sr", "1a", 0, 0, 0], ["Mg", "1b", 0, 0, 0.5], ["Pd", "1d", 0.5, 0.5, 0.5], ["Pd", "4i", 0, 0.5, 0.2807], ["P", "2h", 0.5, 0.5, 0.1349]], "relaxed_in": "r²SCAN", "before_relaxation": {"source": "a guess, made by putting other elements into another crystal's structure, and relaxing or resizing it with learned potentials", "space_group": "P4/mmm", "cell": {"a": 4.262, "c": 8.205}, "sites": [["Sr", "1a", 0, 0, 0], ["Mg", "1b", 0, 0, 0.5], ["Pd", "1d", 0.5, 0.5, 0.5], ["Pd", "4i", 0, 0.5, 0.2814], ["P", "2h", 0.5, 0.5, 0.1468]]}}, "notes_on_the_results": {"notes": ["Through its 8 P, Sr shares faces with 4 Sr, and edges with 4 Sr. That count leaves out Mg and Pd.", "The formation energy is relative to fcc Sr (ferromagnetic in r²SCAN, unlike the real metal; the moments lower that metal by about 8 meV per Sr atom), hcp Mg, fcc Pd (ferromagnetic in r²SCAN, unlike the real metal; the moments lower that metal by about 10 meV per Pd atom) and black P (measured enthalpies usually start from red P or else from white P, which lies higher).", "The relaxed crystal is itself among the listed phases, one built by analogy with a form of LiMgPd₅P₂.", "No lower state came from starting with parallel spins.", "Its electrons could fill whole bands, but these overlap the next by at least 1.27 eV."]}, "run_times": {"relaxation_and_ground_state": ["The learned potential PET-MAD, first guess at the structure, which DFT may not use (9 atoms): 13 s on 4 vCPUs (AMD EPYC).", "r²SCAN single point, 5 runs (9 atoms): from 7 s (216 k-points, light settings) to 14 s (216 k-points, spin-polarised, light settings) on 4 vCPUs (AMD EPYC), summing to 59 s.", "r²SCAN relaxation (9 atoms, 294 k-points, 6 steps): 16 s on 4 vCPUs (AMD EPYC).", "r²SCAN single point with band energies (9 atoms, 294 k-points, bands at 160 k-points): 10 s on 16 vCPUs (AMD EPYC).", "Together these used 8.5 vCPU-minutes."]}}